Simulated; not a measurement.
{"formula": "TiAl3", "space_group": "I4/mmm", "property": "optical response and colour of a metal", "method": {"name": "r²SCAN", "program": "dft", "known_error": "In our tests on 21 metals, its reflectance near 633 nm missed the measured one by 4 percentage points in the median, but by 19 to 28 in copper, TiN and AuAl₂, and in an earlier test by 38 in VN."}, "notes": ["The spectrum is that of independent particles, without local fields or spin–orbit coupling. The free electrons' damping isn't calculated, but taken as 0.1 eV. The transitions between bands are smeared by 0.1 eV, and their lifetimes, which would smooth peaks and dips, are left out.", "A reflectance is a flat surface's at normal incidence, and the colour is that of its mirror reflection in daylight. They and ε are means over polarisations. The film is free-standing and has that mean ε, and the sunlight is AM1.5G. The sphere is far smaller than the wavelength, and a value for a range is a mean over photon energy. The dip is the lowest clear local minimum from 390 to 750 nm, and its place is only rough.", "The lowest plasmon is taken as the first energy at which ε₁ rises through zero with an ε₂ under 2, or under 5 if that zero is sharp. The strongest peak of energy loss can lie far higher. Over 8 eV ε₁ often grazes zero, so the plasmon can be many eV wide, and another zero could have counted. Its energy hasn't been tested against measurement."], "caution": "The crystal's structure or ground state is in some doubt; see the notes after the results.", "values": {"unscreened_plasma_energy_of_free_electrons_eV": 4.41, "least_unscreened_plasma_energy_over_polarisations_eV": 4.14, "polarisation_of_plasmon_and_onset": "none, as they are those of the mean ε", "lowest_plasmon_eV": 16.69, "interband_onset_eV": null, "reflectance_percent": {"450 nm": 53, "550 nm": 58, "633 nm": 50, "650 nm": 50}, "permittivity_at_633_nm": {"ε1": 17, "ε2": 21}, "dip_in_reflectance": {"wavelength_nm": 460, "reflectance_percent": 52}, "interband_ε2": {"0.5 eV": 20, "0.75 eV": 22, "1 eV": 13, "1.25 eV": 13, "1.5 eV": 19, "2 eV": 22, "3 eV": 22, "5 eV": 21}, "colour_CIELAB": {"L*": 79, "a*": -5, "b*": 2, "C*": 6}, "sunlight_absorbed_by_an_opaque_piece_percent": 47, "daylight_through_a_10_nm_film_percent": 15, "width_of_hyperbolic_range_eV": 0.0, "absorption_of_a_small_sphere_in_water_um2_per_um3": {"400 to 700 nm": 8.7, "700 to 1350 nm": 4.7}, "mean_interband_ε2_from_800_to_2500_nm": 17}, "structure": {"cell": {"a": 3.824, "c": 8.561}, "sites": [["Ti", "2a", 0, 0, 0], ["Al", "2b", 0, 0, 0.5], ["Al", "4d", 0, 0.5, 0.25]], "relaxed_in": "r²SCAN", "starting_structure": "a calculated one from the Materials Project"}, "ground_state": {"method": "r²SCAN", "program": "dft", "energy_above_hull_meV_per_atom": 10, "magnetic_order": "none"}, "notes_on_the_results": {"notes": ["The free electrons' plasma energy is 4.41 eV (4.5 across c and 4.1 along c). The mean ε₁ first rises through zero at 0.97 eV, but with an ε₂ of 16 that is too damped to count as a plasmon. The lowest zero that is sharp, or has little loss, is the plasmon at 16.69 eV.", "Up to 8 eV, the mean ε₂ of the transitions between bands has local peaks of 31 at 2.3 eV and 23 at 4.8 eV. It is already over 1 at 0.3 eV, the lowest energy that is looked at, so no onset is given. A clear window, in which it stays under 1 just above the plasmon, is looked for only where the plasmon lies under 5 eV.", "At 633 nm, depending on the polarisation, it reflects 47% across c and 57% along c, a contrast of 10 points.", "Between 0.5 and 5 eV, a small sphere of it in water absorbs with its most prominent peak at 1.00 eV, where its cross-section for each volume is 5.4 μm² per μm³ and ε is −2.0 + 18i for the polarisation that absorbs most. By 5 eV that cross-section has risen further, to 24. The sphere's plasmon needs ε₁ near −3.5 and a small ε₂.", "From 3.62 eV to 4.86 eV, ε₁ is negative for one polarisation and positive for another, and that is the widest of several such stretches. But to count as hyperbolic it has to be larger in size than ε₂ in both, and no such range is 0.05 eV wide. Within that stretch it comes nearest at 3.75 eV, where ε is −2.9 + 17i across c and 2.0 + 12i along c.", "The remaining notes are on the crystal's structure and ground state.", "The crystal lies 10 meV per atom above another structure of this formula, in space group I4/mmm too but with its atoms arranged differently."]}, "run_times": {"this_property": ["r²SCAN single point with independent-particle optics (4 atoms, 972 k-points, 25 empty bands): 52 s on 4 vCPUs (AMD EPYC)."]}}